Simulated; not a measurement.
{"formula": "Sr4MnSn3O12", "space_group": "Im-3m", "property": "band gap and magnetic moments under pressure", "method": {"name": "r²SCAN+U (U = 1.7 eV on Mn), from cells of slightly less and more volume with the shape and atoms relaxed, at 0 K", "program": "dft", "known_error": "In our tests of r²SCAN on nine mostly stiff crystals without moments, the gap's dE/d ln V was on average 1.0 eV from the measured one and its dE/dP 7 meV per GPa, though a soft crystal's error per GPa can be many times that, and those tests say nothing of a magnet's slopes."}, "notes": ["The slopes leave out spin–orbit coupling, which can change them.", "The remaining notes are on the crystal's structure and ground state.", "In our tests on oxides, the gap in r²SCAN with a U missed measured ones by 0.5 eV on average, and was about as often too wide as too narrow.", "r²SCAN+U can choose the wrong magnetic order, or give one to a crystal that really has none."], "caution": "Some of these results are doubtful; see the notes after them.", "values": {"gap_slope_with_pressure_meV_per_GPa": 49.7, "gap_slope_with_log_volume_eV": -8.46, "least_direct_gap_slope_with_log_volume_eV": null, "log_moment_slope_with_log_volume": 0.6, "hydrostatic_bulk_modulus_GPa": 170}, "structure": {"cell": {"a": 7.995}, "sites": [["Sr", "8c", 0.25, 0.25, 0.25], ["Mn", "2a", 0, 0, 0], ["Sn", "6b", 0, 0.5, 0.5], ["O", "12d", 0.25, 0, 0.5], ["O", "12e", 0.2412, 0, 0]], "relaxed_in": "r²SCAN+U (U = 1.7 eV on Mn)", "starting_structure": "a calculated one from the Alexandria database"}, "ground_state": {"method": "r²SCAN+U", "program": "dft", "energy_above_hull_meV_per_atom": 48, "band_gap_eV": 2.13, "band_gap_with_spin_orbit_eV": 2.13, "magnetic_order": "antiferromagnetic", "kind_of_order_is_decided_in_this_method": false}, "notes_on_the_results": {"notes": ["With 2% less and more volume (steps of 0.02 in ln V), and the shape and atoms relaxed, in the same magnetic order, the pressure changes by +3.56 and −3.24 GPa, which is a bulk modulus of 170 GPa.", "The r²SCAN+U gap changes by +171 meV when squeezed and by −167 meV when stretched, so dE/d ln V is −8.46 eV and dE/dP is 49.7 meV per GPa.", "The least direct gap is given no slope, since the cell folds the bands of a smaller one.", "The integral of the spin density's size, which is 0.18 μB per atom, changes by −1.13% when squeezed and by +1.27% when stretched, so d ln m/d ln V is 0.60.", "A small strain leads to a lower energy, so the structure may be unstable, and these results are for it with its symmetry kept.", "The remaining notes are on the crystal's structure and ground state.", "The magnetic order is undecided, since the lowest states are too close to rank with confidence.", "The gap depends on the order: in r²SCAN+U and on the same k-points, another state, with a net moment of 3.0 μB per formula unit, has a gap that is 0.13 eV narrower."]}, "run_times": {"this_property": ["r²SCAN+U relaxation in a fixed cell, 6 runs (40 atoms, 96 k-points, spin-polarised): from 38 s (1 step) to 59 s (3 steps) on 16 vCPUs (AMD EPYC), summing to 4.6 min.", "r²SCAN+U single point with band energies, 3 runs (40 atoms, 96 k-points, bands at 25 k-points, spin-polarised): 37 to 43 s each on 16 vCPUs (AMD EPYC), summing to 2.0 min.", "Together these used 1.7 vCPU-hours."]}}